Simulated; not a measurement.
{"formula": "LiNi6O6F", "space_group": "I4/mmm", "property": "orbital make-up of the electronic states", "method": {"name": "r²SCAN+U (U = 2.4 eV on Ni), with Löwdin's projections of the states", "program": "our DFT code", "known_error": "In our tests on eleven compounds of Cr to Ni, VASP's U, which acts on other orbitals than our DFT code's, gave the d states 1 to 9 points more of the valence edge, in one made the lowest empty state another band's, and moved the d states' centre up by up to 0.4 eV and the anion's p down by up to 0.6 in the five where those were compared, while another choice of orbitals often changes a share by 10 to 60% of itself."}, "notes": ["Our DFT code projects the states on free atoms' orbitals, made orthogonal by Löwdin's method, and our own script averages over energy, so counts and shares are approximate.", "A shell's centre is the mean energy of the middle 80% of its filled states, over all its element's atoms, and its marks are the means around their 10% and 90% points. Its count includes its share of the bonds, so a formally empty shell has one too.", "What a shell has below the lowest energy that is counted, as in the 2s bands of N, O and F, is left out, so its count can be short.", "Energies are from the valence-band top, and states are counted down to −12 eV. A shell may have gaps between its marks, so its centre is a mean and needn't be a level. Weight in a distant band can pull a mark far out, and the centre too.", "The U lowers the filled states of the shell that it acts on and raises the empty ones, so these figures depend on its size.", "The shares of the highest filled and the lowest empty state are means over any states that are degenerate with them. Those within 0.3 eV can differ, since a flatter band nearby can outweigh that state.", "The rest of the states lies in shells that aren't named, such as most elements' outer s, or in no orbital, as between the atoms. Most metals' empty p shells aren't projected on, so their neighbours' counts and shares take in part of that weight.", "The remaining notes are on the crystal's structure and ground state.", "In our tests on oxides of divalent Mn or Ni, the gap in r²SCAN with a U was mostly too narrow, by up to 1.8 eV.", "r²SCAN+U can choose the wrong magnetic order, or give one to a crystal that really has none."], "values": {"filled_shells": {"Ni 3d": {"electrons_per_atom": 8.2, "centre_eV": -2.67, "lower_mark_eV": -5.4, "upper_mark_eV": -0.9}, "O 2p": {"electrons_per_atom": 5.3, "centre_eV": -3.14, "lower_mark_eV": -5.9, "upper_mark_eV": -0.6}, "F 2p": {"electrons_per_atom": 5.8, "centre_eV": -5.47, "lower_mark_eV": -6.6, "upper_mark_eV": -3.5}}, "shares_within_0.3_eV_of_the_valence_band_top_percent": {"O 2p": 67, "Ni 3d": 31, "the rest": 2}, "shares_within_0.3_eV_of_the_conduction_band_bottom_percent": {"Ni 3d": 82, "O 2p": 5, "F 2p": 1, "the rest": 12}, "shares_of_the_highest_filled_state_percent": {"O 2p": 74, "Ni 3d": 25, "the rest": 1}, "shares_of_the_lowest_empty_state_percent": {"Ni 3d": 82, "O 2p": 2, "the rest": 16}}, "structure": {"cell": {"a": 2.944, "c": 29.312}, "sites": [["Li", "2a", 0, 0, 0], ["Ni", "4e", 0, 0, 0.1425], ["Ni", "4e", 0, 0, 0.2857], ["Ni", "4e", 0, 0, 0.4278], ["O", "4e", 0, 0, 0.0709], ["O", "4e", 0, 0, 0.2142], ["O", "4e", 0, 0, 0.3572], ["F", "2b", 0, 0, 0.5]], "relaxed_in": "r²SCAN+U (U = 2.4 eV on Ni)", "starting_structure": "a calculated one from the Materials Project"}, "ground_state": {"method": "r²SCAN+U", "program": "our DFT code", "energy_above_hull_meV_per_atom": 30, "magnetic_order": "antiferromagnetic"}, "run_times": {"this_property": ["Our DFT code, r²SCAN+U single point with density of states (28 atoms, 405 k-points, 3,610-point k-mesh for the density of states, spin-polarised): 20 min on 16 vCPUs (Intel Xeon)."]}}